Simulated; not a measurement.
{"material": "amorphous SiO₂/largely crystalline HfO₂ with an oxide layer of 50% Bi and 50% La", "family": "dipole layers between amorphous silica and largely crystalline hafnia", "design": {"dopant": "La", "codopant": "Bi", "share": 50}, "added_cations_1e14_per_cm2": {"Bi": 3.63, "La": 3.63}, "method": "Learned potentials made this structure. NEP89 quenched the two films, and PET-MAD relaxed them, and then, with every mass set to 25 u, melted the middle of the stack at 5000 K, held it at 3200 K for 4.5 ps, cooled it to 1400 K in 9 ps and then to 100 K, and relaxed it. r²SCAN at 500 eV (PAW, Γ point, dipole correction) then relaxed it for up to 12 steps, towards 0.12 eV/Å. Atoms tagged 0 stayed where the potentials put them, and those tagged 2 moved as one body. The undoped stacks' and crystalline oxides' values were calculated beforehand in the DFT code, with the same PAW files. A threshold shift is the vacuum step of a blank, which is the same stack with a layer of HfO₂, less this stack's.", "check_against_measurements": "This method missed its check: for six elements, differences between mean shifts were 0.32 V off, where 0.25 was allowed and predicting no change gives 0.44. That supports a large change's direction, and not its size. The other quantities are unchecked. No measured shift was compared for Bi.", "limits": "There is no silicon channel, gate metal or fixed charge, and the layer was put at the interface by hand. The potentials have no explicit long-range electrostatics. PET-MAD's energies favour large dipoles more than r²SCAN's do, so it probably exaggerates differences between layers. The slab's free faces can set its gap. The melt's height is fixed by an assumed volume for each oxide, which the added thickness mostly repeats.", "note": "This is one small glass. Its step scatters from glass to glass by 0.6 to 1.2 V, depending on the layer, so only the mean of many is a prediction. A state's shares are as the DFT code divides it among the atoms, and another division would give other shares.", "zero_of_the_shifts": "The blank only adds HfO₂ to HfO₂, which should shift nothing, yet its vacuum step lies 0.26 ± 0.05 V from that of the stack with no layer, for an unknown cause. So the zero of these shifts is unsure by about that much, and those from the blank were mostly more negative than the measured ones.", "threshold_shift_of_all_cells_V": {"mean": -0.727, "standard_error": 0.077, "cells": 128, "mean_from_the_stack_with_no_layer": -0.463}, "r2SCAN": {"vacuum_step_hafnia_less_silica_eV": -1.998, "slab_gap_eV": 3.843, "highest_filled_state_shares": {"Si": 0.04, "O": 0.84, "Hf": 0.0, "Bi": 0.11, "La": 0.0}, "lowest_empty_state_shares": {"Si": 0.01, "O": 0.42, "Hf": 0.1, "Bi": 0.43, "La": 0.04}, "threshold_shift_V": 0.472, "largest_force_left_eV_per_angstrom": 0.071, "dopants": {"Bi": {"effective_coordination_number": 3.68, "oxygen_bond_angstrom": 2.195, "share_of_its_oxygens_on_Si": 0.69, "share_of_its_oxygens_on_Hf": 0.15}, "La": {"effective_coordination_number": 4.48, "oxygen_bond_angstrom": 2.39, "share_of_its_oxygens_on_Si": 0.61, "share_of_its_oxygens_on_Hf": 0.33}}, "Si_O_Si_bridges": 39, "oxygens_on_one_Si": 18, "O_O_bonds": 0}, "structure_from_the_learned_potentials": {"cell_angstrom": [10.5, 10.5, 30.0], "elements": "Si Si O O Si O Si O Si Si O O O O O O Si O O Si O O Si O O O O O Si O O O O Si O O Si Si O O Si O Si Si O O Si Si O O O O O O Si O O O O O O O Si O O Si O Si Si O O Si O O O Hf Hf O Hf Hf O Hf Hf O O O O O O Hf O O O O O O O O O Hf Hf O O O Hf Hf O O O Hf O O O O Hf O Hf O O Hf Hf O Hf Hf Hf Hf O O O O O Hf O Hf O O O O O Hf O O O Hf Bi La O O Bi Bi La O O O O La O Bi O O O O O La", "tags": "10101111000111100010000110110000000110011110001110101001110001100001000111221222111212212211122122212112111212222121112212112121112222112121112211111111111111111111", "positions_angstrom": [[10.467, 5.031, 11.095], [3.743, 7.962, 6.483], [7.588, 8.992, 12.968], [6.683, 7.696, 8.378], [8.888, 8.091, 12.723], [1.256, 7.897, 9.787], [2.625, 4.006, 17.106], [2.71, 5.62, 9.53], [7.82, 4.75, 7.536], [2.595, 2.684, 7.813], [5.491, 1.182, 6.65], [2.726, 2.072, 12.659], [6.857, 4.497, 12.072], [7.26, 2.037, 16.952], [6.148, 9.839, 10.583], [7.615, 5.301, 9.055], [2.109, 6.927, 8.793], [10.08, 1.79, 8.649], [6.186, 6.866, 10.77], [6.416, 6.373, 9.263], [4.412, 10.348, 8.612], [3.906, 3.559, 8.132], [4.159, 0.345, 7.075], [9.488, 0.724, 16.242], [1.962, 6.821, 14.583], [9.396, 4.462, 7.373], [5.248, 2.546, 12.726], [4.24, 1.218, 10.735], [6.806, 7.455, 6.767], [1.114, 6.364, 7.661], [6.284, 1.548, 9.146], [2.072, 2.208, 9.249], [2.573, 7.153, 5.631], [4.028, 4.717, 9.253], [5.128, 5.672, 8.6], [0.304, 3.916, 9.991], [10.108, 7.757, 9.861], [6.64, 1.864, 7.581], [7.368, 5.939, 6.511], [4.635, 4.939, 13.395], [1.118, 1.673, 12.77], [9.419, 4.315, 12.123], [8.112, 0.627, 17.057], [9.496, 8.738, 6.839], [3.752, 9.564, 6.183], [1.523, 3.654, 7.139], [4.197, 1.34, 12.338], [0.564, 2.355, 9.807], [4.504, 4.209, 10.748], [0.493, 5.216, 5.443], [8.413, 6.538, 12.92], [6.892, 3.44, 7.304], [0.711, 2.684, 13.991], [9.544, 8.254, 8.4], [1.056, 6.641, 6.069], [9.823, 6.21, 10.186], [9.594, 8.471, 11.252], [0.449, 1.681, 11.286], [3.296, 7.754, 8.048], [2.926, 1.389, 6.922], [8.011, 1.134, 7.183], [0.912, 0.205, 13.399], [5.309, 4.094, 12.164], [10.473, 7.84, 5.886], [5.292, 7.533, 6.151], [9.605, 1.288, 7.155], [10.063, 10.273, 6.773], [5.305, 0.448, 9.809], [0.107, 3.94, 6.435], [7.954, 8.522, 6.296], [10.096, 2.412, 6.047], [8.161, 4.93, 12.916], [0.412, 9.276, 20.844], [8.331, 0.668, 18.724], [1.831, 4.003, 22.74], [8.55, 0.502, 24.122], [6.945, 2.3, 19.193], [4.549, 7.507, 22.546], [3.304, 0.504, 24.131], [5.964, 2.253, 23.021], [2.852, 7.544, 18.881], [1.691, 9.288, 19.193], [1.699, 2.186, 19.239], [9.801, 4.006, 22.535], [0.43, 2.218, 20.878], [9.8, 0.505, 22.539], [4.6, 2.257, 24.498], [5.682, 9.21, 20.838], [4.549, 0.507, 22.543], [0.717, 5.754, 23.021], [2.553, 9.375, 14.862], [0.432, 0.542, 18.908], [8.393, 2.269, 20.65], [9.798, 7.505, 22.536], [1.83, 7.506, 22.741], [5.775, 0.509, 18.976], [9.848, 2.256, 24.495], [7.408, 9.255, 24.545], [7.407, 5.75, 24.55], [6.893, 9.194, 19.072], [5.964, 9.254, 23.023], [3.657, 3.961, 15.896], [3.161, 2.259, 20.651], [2.157, 2.254, 24.557], [9.449, 7.482, 20.418], [9.577, 0.526, 20.433], [2.908, 0.495, 18.801], [2.158, 9.254, 24.556], [8.376, 9.284, 20.486], [3.302, 7.504, 24.133], [7.079, 0.504, 22.73], [4.55, 4.011, 22.546], [1.829, 0.504, 22.743], [3.172, 9.268, 20.65], [0.717, 2.254, 23.025], [5.683, 2.267, 20.879], [6.894, 5.739, 18.926], [5.665, 5.758, 20.788], [9.849, 9.25, 24.496], [8.553, 7.5, 24.122], [9.521, 4.033, 20.43], [7.406, 2.251, 24.544], [4.315, 0.486, 20.405], [4.302, 7.498, 20.408], [0.716, 9.253, 23.024], [1.612, 5.86, 19.21], [7.08, 4.004, 22.731], [0.372, 5.792, 20.895], [5.721, 3.95, 18.942], [3.131, 5.681, 20.549], [7.076, 7.502, 22.738], [3.302, 4.004, 24.132], [9.848, 5.751, 24.492], [8.552, 4.001, 24.12], [1.304, 8.986, 17.084], [5.649, 7.528, 18.858], [4.599, 5.755, 24.507], [7.462, 9.629, 17.011], [2.156, 5.754, 24.552], [4.357, 3.993, 20.44], [8.275, 3.956, 18.713], [8.35, 5.748, 20.494], [4.601, 9.256, 24.502], [5.962, 5.752, 23.029], [1.581, 8.578, 13.145], [2.302, 4.63, 13.736], [4.432, 10.438, 13.031], [3.095, 3.813, 18.674], [5.97, 4.034, 15.48], [5.691, 8.564, 12.124], [1.241, 0.65, 15.743], [6.713, 5.389, 16.884], [1.206, 5.52, 12.001], [0.305, 7.47, 18.929], [10.039, 8.348, 13.892], [9.386, 3.855, 16.53], [8.169, 7.497, 18.65], [2.917, 7.765, 16.196], [1.938, 5.481, 17.167], [0.472, 4.02, 19.017], [9.739, 5.899, 16.409], [8.005, 4.338, 14.438], [1.569, 2.728, 17.02], [9.513, 7.966, 16.587]]}, "structure_after_r2SCAN": {"cell_angstrom": [10.5, 10.5, 30.0], "elements": "Si Si O O Si O Si O Si Si O O O O O O Si O O Si O O Si O O O O O Si O O O O Si O O Si Si O O Si O Si Si O O Si Si O O O O O O Si O O O O O O O Si O O Si O Si Si O O Si O O O Hf Hf O Hf Hf O Hf Hf O O O O O O Hf O O O O O O O O O Hf Hf O O O Hf Hf O O O Hf O O O O Hf O Hf O O Hf Hf O Hf Hf Hf Hf O O O O O Hf O Hf O O O O O Hf O O O Hf Bi La O O Bi Bi La O O O O La O Bi O O O O O La", "tags": "10101111000111100010000110110000000110011110001110101001110001100001000111221222111212212211122122212112111212222121112212112121112222112121112211111111111111111111", "positions_angstrom": [[10.41, 5.032, 11.026], [3.743, 7.962, 6.483], [7.561, 8.933, 12.96], [6.683, 7.696, 8.378], [8.813, 7.988, 12.658], [1.241, 7.879, 9.796], [2.308, 3.613, 16.767], [2.719, 5.634, 9.539], [7.82, 4.75, 7.536], [2.595, 2.684, 7.813], [5.491, 1.182, 6.65], [2.657, 1.934, 12.627], [6.814, 4.4, 11.84], [6.923, 1.679, 16.576], [6.144, 9.829, 10.59], [7.615, 5.301, 9.055], [2.109, 6.927, 8.793], [10.08, 1.79, 8.649], [6.164, 6.853, 10.769], [6.416, 6.373, 9.263], [4.412, 10.348, 8.612], [3.906, 3.559, 8.132], [4.159, 0.345, 7.075], [9.146, 0.357, 15.896], [1.953, 6.621, 14.364], [9.396, 4.462, 7.373], [5.189, 2.499, 12.699], [4.218, 1.184, 10.717], [6.806, 7.455, 6.767], [1.114, 6.364, 7.661], [6.284, 1.548, 9.146], [2.072, 2.208, 9.249], [2.573, 7.153, 5.631], [4.028, 4.717, 9.253], [5.128, 5.672, 8.6], [0.356, 3.912, 9.981], [10.092, 7.724, 9.828], [6.64, 1.864, 7.581], [7.368, 5.939, 6.511], [4.685, 4.863, 13.379], [1.04, 1.53, 12.694], [9.371, 4.28, 12.029], [7.745, 0.258, 16.664], [9.496, 8.738, 6.839], [3.752, 9.564, 6.183], [1.523, 3.654, 7.139], [4.158, 1.269, 12.318], [0.566, 2.346, 9.786], [4.393, 4.166, 10.754], [0.493, 5.216, 5.443], [8.277, 6.449, 12.868], [6.892, 3.44, 7.304], [0.564, 2.552, 13.868], [9.544, 8.254, 8.4], [1.056, 6.641, 6.069], [9.776, 6.178, 10.087], [9.544, 8.4, 11.222], [0.398, 1.614, 11.214], [3.296, 7.754, 8.048], [2.926, 1.389, 6.922], [8.011, 1.134, 7.183], [0.84, 0.026, 13.221], [5.287, 4.025, 12.093], [10.473, 7.84, 5.886], [5.292, 7.533, 6.151], [9.605, 1.288, 7.155], [10.063, 10.273, 6.773], [5.311, 0.438, 9.804], [0.107, 3.94, 6.435], [7.954, 8.522, 6.296], [10.096, 2.412, 6.047], [8.06, 4.832, 12.775], [-0.03, 8.931, 20.472], [7.928, 0.286, 18.342], [1.37, 3.663, 22.347], [8.089, 0.162, 23.729], [6.55, 1.97, 18.758], [4.088, 7.168, 22.153], [2.843, 0.164, 23.738], [5.504, 1.914, 22.628], [2.441, 7.208, 18.524], [1.276, 8.948, 18.85], [1.299, 1.844, 18.903], [9.34, 3.666, 22.142], [-0.012, 1.882, 20.497], [9.339, 0.165, 22.146], [4.139, 1.917, 24.105], [5.248, 8.886, 20.453], [4.088, 0.168, 22.15], [0.256, 5.414, 22.628], [2.506, 9.173, 14.666], [0.032, 0.194, 18.538], [7.963, 1.932, 20.235], [9.337, 7.165, 22.143], [1.369, 7.166, 22.348], [5.364, 0.173, 18.574], [9.387, 1.917, 24.102], [6.947, 8.915, 24.152], [6.946, 5.41, 24.157], [6.488, 8.868, 18.683], [5.503, 8.914, 22.63], [3.365, 3.53, 15.583], [2.736, 1.905, 20.317], [1.696, 1.914, 24.164], [9.017, 7.145, 20.036], [9.145, 0.184, 20.041], [2.506, 0.155, 18.414], [1.697, 8.915, 24.163], [7.941, 8.953, 20.126], [2.841, 7.164, 23.74], [6.618, 0.164, 22.337], [4.089, 3.672, 22.153], [1.368, 0.164, 22.35], [2.744, 8.936, 20.283], [0.256, 1.914, 22.632], [5.263, 1.927, 20.468], [6.481, 5.429, 18.532], [5.226, 5.42, 20.408], [9.388, 8.91, 24.103], [8.092, 7.16, 23.729], [9.092, 3.699, 20.02], [6.945, 1.912, 24.151], [3.908, 0.152, 20.005], [3.882, 7.155, 20.026], [0.255, 8.913, 22.631], [1.19, 5.53, 18.808], [6.619, 3.664, 22.338], [-0.057, 5.454, 20.498], [5.336, 3.625, 18.534], [2.702, 5.32, 20.136], [6.615, 7.162, 22.345], [2.841, 3.664, 23.739], [9.387, 5.411, 24.1], [8.092, 3.661, 23.727], [1.011, 8.617, 16.746], [5.224, 7.215, 18.488], [4.138, 5.415, 24.114], [7.07, 9.272, 16.618], [1.695, 5.415, 24.159], [3.961, 3.646, 20.042], [7.884, 3.634, 18.29], [7.924, 5.405, 20.118], [4.14, 8.917, 24.109], [5.501, 5.412, 22.636], [1.501, 8.337, 12.956], [2.212, 4.457, 13.52], [4.477, 10.393, 13.011], [2.747, 3.391, 18.326], [5.698, 3.786, 15.202], [5.656, 8.55, 12.119], [0.956, 0.255, 15.566], [6.234, 5.297, 16.53], [1.089, 5.623, 11.948], [-0.106, 7.15, 18.555], [9.998, 8.151, 13.81], [9.218, 3.431, 16.148], [7.759, 7.176, 18.303], [2.815, 7.572, 15.992], [1.641, 5.09, 16.805], [0.08, 3.673, 18.636], [9.458, 5.515, 16.144], [7.808, 4.139, 14.23], [1.208, 2.369, 16.706], [9.165, 7.584, 16.246]]}, "run_times": ["melt and quench of 2 cells with the learned potential PET-MAD, 64 runs (164 atoms): 2,328 to 7,603 s each on 4 vCPUs (AMD EPYC, Intel Xeon).", "r²SCAN relaxation, 128 runs (164 atoms): 131 to 1,027 s each on 16 vCPUs (AMD EPYC, Intel Xeon).", "HSE06 single point, 4 runs (164 atoms): 417 to 1,067 s each on 16 vCPUs (AMD EPYC, Intel Xeon)."]}